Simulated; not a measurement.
{"material": "amorphous SiO₂/largely crystalline HfO₂ with an oxide layer of 75% Ge and 25% Th", "family": "dipole layers between amorphous silica and largely crystalline hafnia", "design": {"dopant": "Ge", "codopant": "Th", "share": 25}, "added_cations_1e14_per_cm2": {"Ge": 5.44, "Th": 1.81}, "method": "Learned potentials made this structure. NEP89 quenched the two films, and PET-MAD relaxed them, and then, with every mass set to 25 u, melted the middle of the stack at 5000 K, held it at 3200 K for 4.5 ps, cooled it to 1400 K in 9 ps and then to 100 K, and relaxed it. r²SCAN at 500 eV (PAW, Γ point, dipole correction) then relaxed it for up to 12 steps, towards 0.12 eV/Å. Atoms tagged 0 stayed where the potentials put them, and those tagged 2 moved as one body. The undoped stacks' and crystalline oxides' values were calculated beforehand in the DFT code, with the same PAW files. A threshold shift is the vacuum step of a blank, which is the same stack with a layer of HfO₂, less this stack's.", "check_against_measurements": "This method missed its check: for six elements, differences between mean shifts were 0.32 V off, where 0.25 was allowed and predicting no change gives 0.44. That supports a large change's direction, and not its size. The other quantities are unchecked. No measured shift was compared for Ge. No measured shift was compared for Th.", "limits": "There is no silicon channel, gate metal or fixed charge, and the layer was put at the interface by hand. The potentials have no explicit long-range electrostatics. PET-MAD's energies favour large dipoles more than r²SCAN's do, so it probably exaggerates differences between layers. The slab's free faces can set its gap. The melt's height is fixed by an assumed volume for each oxide, which the added thickness mostly repeats.", "note": "This is one small glass. Its step scatters from glass to glass by 0.6 to 1.2 V, depending on the layer, so only the mean of many is a prediction. A state's shares are as the DFT code divides it among the atoms, and another division would give other shares.", "zero_of_the_shifts": "The blank only adds HfO₂ to HfO₂, which should shift nothing, yet its vacuum step lies 0.26 ± 0.05 V from that of the stack with no layer, for an unknown cause. So the zero of these shifts is unsure by about that much, and those from the blank were mostly more negative than the measured ones. This layer's mean shift is negative from the blank and positive from the stack with no layer, so the calculation doesn't show which way it moves a threshold.", "threshold_shift_of_all_cells_V": {"mean": -0.106, "standard_error": 0.07, "cells": 124, "mean_from_the_stack_with_no_layer": 0.166}, "r2SCAN": {"vacuum_step_hafnia_less_silica_eV": -2.003, "slab_gap_eV": 3.875, "highest_filled_state_shares": {"Si": 0.02, "O": 0.95, "Hf": 0.01, "Ge": 0.0, "Th": 0.01}, "lowest_empty_state_shares": {"Si": 0.0, "O": 0.4, "Hf": 0.59, "Ge": 0.01, "Th": 0.0}, "threshold_shift_V": 0.162, "largest_force_left_eV_per_angstrom": 0.077, "dopants": {"Ge": {"effective_coordination_number": 3.95, "oxygen_bond_angstrom": 1.752, "share_of_its_oxygens_on_Si": 0.35, "share_of_its_oxygens_on_Hf": 0.57}, "Th": {"effective_coordination_number": 6.07, "oxygen_bond_angstrom": 2.387, "share_of_its_oxygens_on_Si": 0.31, "share_of_its_oxygens_on_Hf": 0.77}}, "Si_O_Si_bridges": 42, "oxygens_on_one_Si": 12, "O_O_bonds": 0}, "structure_from_the_learned_potentials": {"cell_angstrom": [10.5, 10.5, 29.0], "elements": "Si O O O O Si Si O O O Si O Si O O Si Si O Si Si O O O O O O O Si O O Si O O O O O O O Si O Si Si O O Si O Si O O O O Si O O O O Si O O O Si O O Si O O Si O O Si Si Si O O O O Hf O O Hf Hf O O O O O Hf O O O O O Hf O O O Hf O O O O O O Hf O O Hf Hf Hf O O O O O Hf O O Hf Hf Hf O O Hf O O Hf O O O O Hf Hf O O Hf O Hf O Hf Hf O Hf Hf O O O O O O O O Ge O O O O O Ge Ge O O O Ge O Ge Ge Th Th", "tags": "111110100100100011010101010011010011110010011010100100100001111001011011112111211211121112121122212211112122121221111112222221212122112222122222111111111111111111111111", "positions_angstrom": [[5.677, 1.652, 13.584], [5.481, 5.758, 14.222], [1.245, 8.784, 11.41], [6.205, 9.575, 11.916], [9.188, 4.858, 12.35], [1.683, 9.349, 5.756], [9.445, 6.352, 9.44], [3.358, 4.165, 8.352], [4.925, 0.256, 5.513], [8.985, 7.027, 10.844], [9.61, 0.079, 5.94], [5.833, 0.377, 7.98], [1.507, 1.835, 12.606], [0.012, 7.313, 8.632], [5.95, 8.423, 5.184], [5.747, 9.278, 8.25], [7.735, 2.038, 9.823], [2.016, 2.114, 14.082], [7.364, 8.308, 6.028], [4.775, 2.83, 10.85], [2.105, 6.207, 7.599], [10.354, 7.015, 13.213], [8.967, 1.576, 5.762], [7.102, 1.219, 12.902], [4.511, 8.769, 7.305], [5.465, 8.723, 9.69], [7.072, 8.589, 7.611], [4.584, 9.181, 5.711], [7.716, 0.49, 10.374], [0.952, 3.135, 11.793], [1.116, 0.447, 8.061], [4.776, 2.09, 12.311], [8.209, 4.13, 6.452], [3.106, 8.949, 5.033], [7.714, 6.822, 13.228], [0.274, 0.648, 12.431], [4.301, 4.344, 11.334], [3.729, 8.91, 11.706], [8.014, 2.541, 6.684], [8.266, 6.064, 8.353], [6.106, 6.988, 13.356], [0.682, 6.831, 7.228], [0.907, 7.991, 6.149], [2.444, 0.87, 11.653], [5.212, 8.54, 11.248], [1.533, 2.036, 8.046], [7.515, 10.482, 11.92], [8.243, 2.182, 8.256], [1.949, 5.117, 10.337], [2.145, 10.183, 7.068], [6.48, 2.259, 6.276], [1.206, 10.388, 11.201], [10.131, 0.107, 7.498], [10.202, 5.732, 6.572], [6.279, 2.749, 10.164], [7.892, 6.78, 5.859], [8.597, 5.654, 6.803], [3.987, 2.076, 7.086], [8.492, 9.428, 5.621], [8.908, 2.626, 10.754], [2.438, 8.2, 12.352], [3.798, 6.412, 9.736], [10.058, 4.872, 9.724], [5.31, 1.259, 6.717], [0.48, 10.253, 5.062], [3.747, 2.172, 9.747], [3.064, 2.584, 8.284], [0.988, 0.051, 9.619], [5.529, 7.033, 11.821], [2.675, 5.5, 8.919], [3.335, 5.629, 11.133], [9.041, 6.475, 12.386], [0.802, 0.896, 15.837], [1.936, 0.017, 18.173], [1.967, 9.273, 22.153], [0.561, 8.827, 16.256], [8.861, 6.947, 19.838], [3.443, 9.161, 16.113], [8.965, 9.273, 22.152], [8.201, 7.025, 16.706], [2.185, 6.848, 19.878], [3.717, 8.947, 23.966], [1.85, 5.497, 18.368], [0.051, 5.39, 20.234], [3.752, 2.018, 18.489], [1.962, 1.3, 21.952], [0.549, 2.952, 15.674], [1.61, 3.112, 19.428], [5.498, 4.535, 18.768], [5.466, 4.021, 22.152], [3.801, 10.435, 20.327], [8.967, 4.025, 22.155], [5.44, 6.248, 19.904], [3.984, 7.76, 19.525], [3.716, 1.254, 23.906], [0.215, 6.506, 23.917], [3.718, 10.386, 22.435], [10.236, 3.725, 17.416], [7.216, 6.505, 23.911], [1.967, 4.025, 22.15], [0.538, 7.966, 19.618], [7.319, 5.43, 20.336], [3.599, 5.28, 20.303], [5.479, 9.532, 19.477], [0.219, 3.695, 23.965], [6.71, 7.84, 19.676], [5.466, 7.801, 23.542], [0.215, 10.388, 22.436], [6.056, 9.411, 15.704], [7.215, 3.695, 23.967], [8.93, 8.214, 18.237], [0.215, 8.949, 23.965], [8.964, 1.301, 21.955], [4.126, 5.147, 16.679], [3.451, 4.009, 18.192], [7.151, 0.029, 20.232], [9.321, 0.383, 17.983], [8.826, 1.093, 19.761], [7.465, 4.126, 18.407], [8.965, 7.801, 23.543], [8.967, 6.552, 21.958], [3.717, 6.505, 23.914], [5.465, 2.549, 23.541], [5.464, 1.3, 21.956], [0.216, 1.255, 23.908], [2.289, 1.183, 19.735], [7.214, 8.946, 23.966], [8.765, 5.724, 18.321], [5.464, 6.548, 21.958], [5.486, 10.013, 17.616], [8.966, 2.55, 23.541], [1.965, 7.802, 23.546], [7.11, 5.142, 16.509], [1.935, 6.594, 15.308], [0.216, 5.14, 22.443], [5.467, 9.271, 22.15], [3.717, 5.139, 22.441], [7.217, 1.254, 23.913], [0.154, 9.482, 18.187], [7.217, 5.137, 22.44], [1.965, 6.552, 21.961], [1.966, 2.55, 23.538], [7.217, 10.388, 22.439], [3.716, 3.696, 23.966], [2.026, 8.843, 13.787], [5.645, 8.323, 14.113], [0.23, 0.28, 20.21], [8.061, 8.688, 15.581], [2.769, 6.589, 12.33], [9.151, 2.283, 15.062], [6.19, 2.855, 14.606], [10.01, 3.876, 11.164], [4.928, 0.596, 14.629], [2.367, 3.108, 16.649], [7.162, 2.528, 17.293], [6.044, 7.403, 16.619], [0.665, 4.383, 14.334], [0.415, 6.043, 14.6], [2.092, 8.313, 15.468], [9.643, 6.251, 15.735], [8.625, 2.992, 19.574], [7.424, 0.46, 15.494], [7.483, 2.222, 15.638], [8.675, 9.704, 12.711], [5.538, 5.786, 15.974], [0.486, 4.347, 18.84], [3.106, 0.964, 16.269], [9.522, 10.279, 14.668]]}, "structure_after_r2SCAN": {"cell_angstrom": [10.5, 10.5, 29.0], "elements": "Si O O O O Si Si O O O Si O Si O O Si Si O Si Si O O O O O O O Si O O Si O O O O O O O Si O Si Si O O Si O Si O O O O Si O O O O Si O O O Si O O Si O O Si O O Si Si Si O O O O Hf O O Hf Hf O O O O O Hf O O O O O Hf O O O Hf O O O O O O Hf O O Hf Hf Hf O O O O O Hf O O Hf Hf Hf O O Hf O O Hf O O O O Hf Hf O O Hf O Hf O Hf Hf O Hf Hf O O O O O O O O Ge O O O O O Ge Ge O O O Ge O Ge Ge Th Th", "tags": "111110100100100011010101010011010011110010011010100100100001111001011011112111211211121112121122212211112122121221111112222221212122112222122222111111111111111111111111", "positions_angstrom": [[5.82, 1.497, 13.484], [5.743, 5.448, 14.032], [1.464, 8.664, 11.334], [6.471, 9.36, 11.892], [9.409, 4.752, 12.284], [1.683, 9.349, 5.756], [9.481, 6.296, 9.405], [3.358, 4.165, 8.352], [4.925, 0.256, 5.513], [9.099, 6.944, 10.836], [9.61, 0.079, 5.94], [5.833, 0.377, 7.98], [1.673, 1.722, 12.456], [0.012, 7.313, 8.632], [5.95, 8.423, 5.184], [5.747, 9.278, 8.25], [7.792, 1.979, 9.81], [2.212, 2.011, 13.916], [7.364, 8.308, 6.028], [4.839, 2.763, 10.823], [2.105, 6.207, 7.599], [10.552, 6.906, 13.166], [8.967, 1.576, 5.762], [7.225, 1.111, 12.762], [4.511, 8.769, 7.305], [5.457, 8.724, 9.687], [7.072, 8.589, 7.611], [4.584, 9.181, 5.711], [7.815, 0.408, 10.288], [1.091, 2.978, 11.598], [1.116, 0.447, 8.061], [4.868, 2.003, 12.276], [8.209, 4.13, 6.452], [3.106, 8.949, 5.033], [7.904, 6.678, 13.193], [0.451, 0.526, 12.368], [4.356, 4.269, 11.307], [3.957, 8.824, 11.828], [8.014, 2.541, 6.684], [8.266, 6.064, 8.353], [6.286, 6.753, 13.232], [0.682, 6.831, 7.228], [0.907, 7.991, 6.149], [2.603, 0.726, 11.528], [5.386, 8.416, 11.241], [1.533, 2.036, 8.046], [7.702, 10.367, 11.829], [8.243, 2.182, 8.256], [1.97, 5.121, 10.356], [2.145, 10.183, 7.068], [6.48, 2.259, 6.276], [1.337, 10.261, 11.134], [10.131, 0.107, 7.498], [10.202, 5.732, 6.572], [6.34, 2.681, 10.155], [7.892, 6.78, 5.859], [8.597, 5.654, 6.803], [3.987, 2.076, 7.086], [8.492, 9.428, 5.621], [8.973, 2.567, 10.734], [2.617, 8.12, 12.341], [3.839, 6.369, 9.725], [10.107, 4.8, 9.607], [5.31, 1.259, 6.717], [0.48, 10.253, 5.062], [3.784, 2.155, 9.723], [3.064, 2.584, 8.284], [1.002, -0.031, 9.589], [5.719, 6.872, 11.697], [2.675, 5.5, 8.919], [3.408, 5.56, 11.11], [9.232, 6.359, 12.349], [1.052, 0.668, 15.63], [2.201, -0.248, 17.996], [2.279, 8.93, 21.972], [0.868, 8.569, 16.219], [9.184, 6.623, 19.68], [3.758, 8.909, 15.997], [9.277, 8.93, 21.971], [8.446, 6.756, 16.586], [2.487, 6.503, 19.704], [4.029, 8.604, 23.785], [2.138, 5.167, 18.191], [0.357, 5.053, 20.064], [4.032, 1.726, 18.292], [2.274, 0.957, 21.771], [0.764, 2.727, 15.485], [1.853, 2.768, 19.266], [5.803, 4.236, 18.567], [5.778, 3.678, 21.971], [4.106, 10.115, 20.15], [9.279, 3.682, 21.974], [5.751, 5.92, 19.718], [4.278, 7.422, 19.376], [4.028, 0.911, 23.725], [0.527, 6.163, 23.736], [4.029, 10.043, 22.254], [10.448, 3.468, 17.242], [7.528, 6.162, 23.73], [2.279, 3.682, 21.97], [0.831, 7.62, 19.507], [7.614, 5.083, 20.168], [3.899, 4.933, 20.112], [5.795, 9.193, 19.347], [0.531, 3.352, 23.784], [7.017, 7.502, 19.517], [5.778, 7.457, 23.361], [0.527, 10.045, 22.256], [6.277, 9.114, 15.589], [7.527, 3.352, 23.786], [9.222, 7.927, 18.12], [0.527, 8.605, 23.784], [9.276, 0.958, 21.774], [4.443, 4.697, 16.432], [3.746, 3.711, 18.01], [7.462, -0.293, 20.07], [9.6, 0.077, 17.811], [9.115, 0.794, 19.58], [7.781, 3.817, 18.227], [9.277, 7.458, 23.362], [9.279, 6.209, 21.777], [4.029, 6.162, 23.733], [5.777, 2.206, 23.36], [5.776, 0.957, 21.775], [0.528, 0.912, 23.727], [2.605, 0.873, 19.55], [7.526, 8.603, 23.785], [9.039, 5.437, 18.161], [5.776, 6.205, 21.777], [5.819, 9.677, 17.509], [9.278, 2.206, 23.36], [2.277, 7.459, 23.365], [7.445, 4.804, 16.309], [2.246, 6.383, 15.151], [0.528, 4.797, 22.262], [5.779, 8.928, 21.969], [4.029, 4.795, 22.26], [7.529, 0.911, 23.732], [0.431, 9.183, 18.126], [7.528, 4.794, 22.259], [2.277, 6.209, 21.78], [2.278, 2.207, 23.357], [7.529, 10.045, 22.258], [4.028, 3.353, 23.785], [2.129, 8.742, 13.768], [5.76, 8.034, 14.03], [0.51, -0.071, 20.038], [8.269, 8.427, 15.492], [2.929, 6.51, 12.342], [9.363, 2.018, 14.934], [6.364, 2.636, 14.564], [10.149, 3.782, 11.04], [5.1, 0.388, 14.483], [2.552, 2.838, 16.513], [7.418, 2.186, 17.181], [6.282, 7.03, 16.474], [0.862, 4.211, 14.195], [0.688, 5.871, 14.485], [2.373, 8.09, 15.397], [9.975, 6.097, 15.674], [8.953, 2.692, 19.406], [7.613, 0.187, 15.3], [7.692, 1.937, 15.503], [8.897, 9.624, 12.597], [5.85, 5.409, 15.778], [0.766, 4.012, 18.661], [3.308, 0.731, 16.071], [9.776, 10.011, 14.584]]}, "run_times": ["melt and quench of 2 cells with the learned potential PET-MAD, 64 runs (168 atoms): 2,076 to 5,942 s each on 4 vCPUs (AMD EPYC, Intel Xeon).", "r²SCAN relaxation, 127 runs (168 atoms): 163 to 1,431 s each on 16 vCPUs (AMD EPYC, Intel Xeon).", "HSE06 single point, 4 runs (168 atoms): 518 to 877 s each on 16 vCPUs (AMD EPYC, Intel Xeon)."]}